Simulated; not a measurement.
{"formula": "Li2Co3F8", "space_group": "C2/m", "property": "effective masses", "method": {"name": "r²SCAN+U without spin–orbit coupling or phonons, as the bare bands' conductivity masses, averaged over each edge's carriers at 300 K", "program": "The DFT code and BoltzTraP2 26.3.1"}, "notes": ["A carrier's mass is the harmonic mean over directions.", "The distance to the next band is the least at one k-point, among the states within 0.1 eV of the edge.", "A density-of-states mass is that of one band with both spins which would hold as many carriers.", "The moments are held in their order, which a real crystal may have lost at 300 K. Another order, even of nearly the same energy, can halve or double a heavy mass.", "Values are capped at 50 mₑ. A heavier mass is only rough, and the interpolation's noise can make it far too light.", "These masses can depend strongly on the U, and with the same U two codes differed by a quarter in one of our tests. Real carriers in such a crystal may hop as small polarons, which are left out.", "Coordinates of k are in the reciprocal axes of the conventional cell.", "The remaining notes are on the crystal's structure and ground state.", "In our tests on five chlorides and bromides, the gap in r²SCAN with a U was up to 1.5 eV too narrow. We have tested no fluoride, whose gap may be several eV too narrow.", "r²SCAN+U can choose the wrong magnetic order, or give one to a crystal that really has none."], "caution": "Some of these results are doubtful; see the notes after them.", "values": {"electron_mass_mₑ": "over 50", "electron_masses_by_direction_mₑ": {"along c": "over 50", "along b": "over 50", "normal to the bc plane": "over 50"}, "electron_density_of_states_mass_mₑ": 25, "effective_density_of_conduction_states_at_300_K_per_cm3": 3.2e+21, "conduction_bottom_at": "zone-boundary point k = (1, 0, 0)", "distance_to_the_next_conduction_band_of_its_spin_eV": 0.1, "distance_to_the_conduction_bottom_of_the_other_spin_eV": 0.63, "hole_mass_mₑ": 14, "hole_masses_by_direction_mₑ": {"along b": 6.8, "along c": 14, "normal to the bc plane": "over 50"}, "hole_density_of_states_mass_mₑ": 11, "effective_density_of_valence_states_at_300_K_per_cm3": 9.4e+20, "valence_top_at": "zone-boundary point k = (1, 0, −0.5)", "distance_to_the_next_valence_band_of_its_spin_eV": 0.03, "distance_to_the_valence_top_of_the_other_spin_eV": 0.74}, "structure": {"cell": {"a": 9.558, "b": 5.981, "c": 5.296, "beta": 98.62}, "sites": [["Li", "4i", 0.3025, 0, 0.9373], ["Co", "2a", 0, 0, 0], ["Co", "4h", 0, 0.2563, 0.5], ["F", "4i", 0.1072, 0, 0.3588], ["F", "4i", 0.393, 0, 0.6482], ["F", "8j", 0.1235, 0.2334, 0.8582]], "relaxed_in": "r²SCAN+U (U = 2.3 eV on Co)", "starting_structure": "a calculated one from the Alexandria database"}, "ground_state": {"method": "r²SCAN+U", "program": "dft", "energy_above_hull_meV_per_atom": 60, "magnetic_order": "ferromagnetic", "kind_of_order_is_decided_in_this_method": false}, "notes_on_the_results": {"notes": ["Electrons, whose edge lies at the zone-boundary point k = (1, 0, 0): 100 mₑ along c, 510 along b and 2100 normal to the bc plane, with a harmonic mean of 240. Their density-of-states mass, that of one band with both spins which would hold as many carriers as all their valleys do, is 25.4 mₑ. At the edge's own wavevector, the next band of its spin lies 0.12 eV higher. Among the states within 0.1 eV of the edge, that vertical distance falls to about 0.10 eV. The other spin's edge lies about 0.63 eV higher.", "Holes, whose edge lies at the zone-boundary point k = (1, 0, −0.5): 6.76 mₑ along b, 14.4 along c and 2900 normal to the bc plane, with a harmonic mean of 13.8. Their density-of-states mass, that of one band with both spins which would hold as many carriers as all their valleys do, is 11.2 mₑ. At the edge's own wavevector, the next band of its spin lies 0.26 eV lower. Among the states within 0.1 eV of the edge, that vertical distance falls to about 0.03 eV. The other spin's edge lies about 0.74 eV lower.", "HSE06 puts the conduction bottom at zone-boundary point k = (1, 0, −0.5), so the electrons' masses may differ from these.", "The remaining notes are on the crystal's structure and ground state.", "The magnetic order is undecided, since the lowest states are too close to rank with confidence."], "on_the_method": {"known_error": "We have no test on magnets or on bands as narrow as its electrons' and holes', whose masses depend strongly on the functional and the U, and whose real carriers often hop as small polarons."}}, "run_times": {"this_property": ["r²SCAN+U single point with band energies, 4 runs (13 atoms, 288 k-points, spin-polarised): from 22 s (bands at 110 k-points) to 39 s (bands at 320 k-points) on 16 vCPUs (Intel Xeon), summing to 2.0 min.", "BoltzTraP2, band interpolation and Boltzmann transport (13 atoms, 9 bands, 186 irreducible k-points): 5 s on 4 vCPUs (AMD EPYC).", "Together these used 33 vCPU-minutes."]}}